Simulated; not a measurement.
{"formula": "Ga2GeTe", "space_group": "I-42d", "property": "point defect", "of": {"defect": "interstitial Ge"}, "method": {"name": "HSE06 supercell at one k-point, with the atoms held where r²SCAN+rVV10 left them after a search in PBEsol, and corrected for its size", "program": "VASP 6.6.1, with our DFT code for the band gap and the permittivities, our DFT code for the step to the valence-band top, and pydefect 0.10.1 for the correction", "known_error": "This sort of defect wasn't checked systematically, but donors' levels deeper than 0.1 eV were 0.3 eV from measured ones on average, and anion vacancies' 0.5 eV. Any check of this hybrid's levels against measurement, here or in the notes, used r²SCAN's step from the supercell's highest filled level to the valence-band top. None was repeated with the hybrid's own step, which is used here. That step is calculated in our DFT code, and is taken to be the same in VASP."}, "notes": ["Charges from +4 to −2 were calculated, in a supercell of 48 atoms whose images lie 11.1 Å apart. There, at one mean-value k-point, away from Γ, VASP relaxed 38 defect structures with PBEsol, and then, with r²SCAN+rVV10, the best at each charge that the defect held. A relaxation stops, often at its first step in the second functional, once it is predicted to gain under 4 meV more in the first or 8 meV in the second, and that gain is counted. One that runs out of steps may have up to 50 meV left. The size correction (after Kumagai and Oba) uses a static permittivity of 15.7 to 16.3 by axis.", "Only its likeliest places were calculated, so a lower one may have been missed. Only the nearest neighbours are listed, so longer bonds may be left out.", "The remaining notes are on the crystal's structure and ground state.", "Without spin–orbit coupling, a narrow gap in r²SCAN+rVV10 of a compound of Sb, Te, Hg or Tl can be too wide as well as too narrow.", "With spin–orbit coupling a gap in r²SCAN+rVV10 is usually too narrow, so it needn't be nearer the real one than the gap without."], "caution": "Some of these results are doubtful; see the notes after them.", "structure": {"cell": {"a": 5.934, "c": 11.879}, "sites": [["Ga", "8d", 0.2056, 0.25, 0.125], ["Ge", "4a", 0, 0, 0], ["Te", "4b", 0, 0, 0.5]], "relaxed_in": "r²SCAN+rVV10", "starting_structure": "a calculated one from the Alexandria database"}, "values": {"host_band_gap_eV": 1.13, "stable_charges": [2, 0, -2], "transition_levels": [{"charges": "+2/0", "above_valence_band_eV": 0.6, "below_conduction_band_eV": 0.53}, {"charges": "0/-2", "above_valence_band_eV": 0.93, "below_conduction_band_eV": 0.2}]}, "ground_state": {"method": "r²SCAN+rVV10", "program": "our DFT code", "energy_above_hull_meV_per_atom": 0, "magnetic_order": "none"}, "notes_on_the_results": {"notes": ["VASP then ran HSE06 on five of the defect's structures and on the perfect cell, with the atoms held. Those are the states that were stable in r²SCAN or might become so, and the hybrid hasn't tested any other charge. The valence-band top is the perfect cell's highest level, moved by HSE06's own step from its k-point to the true top, and the gap of 1.1 eV is HSE06's by our DFT code. These values leave out spin–orbit coupling, which narrows the ground state's gap by 0.17 eV. The step from the perfect cell's highest filled level to the valence-band top is 0.43 eV, by two HSE06 runs in our DFT code on r²SCAN+rVV10's structures: the perfect supercell at its one k-point, and the crystal's own cell on a k-mesh. Having only one k-point shifts that level, usually downwards through the exact exchange, and counting the step from it cancels that error.", "As the Fermi level rises through the gap, the defect's charge goes from +2 to 0, then −2. (+2/0) lies 0.60 eV above the valence-band top and 0.53 eV below the conduction-band bottom. It takes more than one electron at once (negative U), and there the charge +1 lies 0.12 eV higher. (0/−2) lies 0.93 eV above the valence-band top and 0.20 eV below the conduction-band bottom. It takes more than one electron at once (negative U), and there the charge −1 lies 0.11 eV higher.", "Counting from the valence-band top, the study from r²SCAN+rVV10's energies, in the same gap, has (+2/0) at 0.53 eV; (0/−2) at 0.82 eV.", "At a charge of +2, it has 4 Ga at 2.72 to 2.86 Å, 3 Ge at 2.96 to 3.07 Å and 3 Te at 2.97 to 3.00 Å. At a charge of 0, it has 2 Ga at 2.49 to 2.86 Å, 1 Te at 2.66 Å and 2 Ge at 2.77 to 2.88 Å, and one Te atom has moved 1.1 Å away from it. At a charge of −2, it has 3 Ga at 2.42 to 2.54 Å and 1 Te at 2.61 Å, and one Te atom has moved 1.6 Å away from it.", "That near the conduction-band bottom, and at so high a charge, (0/−2) may not lie in the gap at all, given the error of the correction for the cell's size."]}, "run_times": {"this_property": ["Our DFT code, r²SCAN single point, 2 runs (8 atoms): 12 s (75 k-points) and 16 s (200 k-points) on 4 vCPUs (Intel Xeon).", "Our DFT code, r²SCAN single point with band energies, 3 runs (8 atoms): from 6 s (5×5×5 k-mesh, bands at 4 k-points) to 23 s (147 k-points, bands at 3 k-points) on 4 vCPUs, summing to 51 s.", "Our DFT code, HSE06 single point with band energies (8 atoms, 75 k-points, bands at 3 k-points): 58 s on 16 vCPUs (AMD EPYC).", "Our DFT code, r²SCAN DFPT Γ-point phonons, permittivity and Born charges with their ground state (8 atoms, 200 k-points, further k-points of its own for the field's response): 3.3 min on 4 vCPUs (AMD EPYC 9R45).", "pydefect, finite-size charge corrections, 37 runs: 2 to 3 s each on 4 vCPUs, summing to 86 s.", "Our DFT code, HSE06 single point of the perfect supercell for the step to the valence-band top (48 atoms, 1 k-point): 27 s on 16 vCPUs (Intel Xeon).", "Our DFT code, HSE06 single point with band edges for the step to the valence-band top (8 atoms, 125 k-points): 24 s on 16 vCPUs (Intel Xeon).", "Its runs, timed or not, include those on the perfect crystal, and the semilocal search for the defect's structures."]}}